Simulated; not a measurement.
{"formula": "NaSrBiBr6", "space_group": "P-31c", "property": "electric field gradients and quadrupole couplings", "method": {"name": "r²SCAN+rVV10", "program": "dft", "known_error": "In our tests on 74 crystals, 83 quadrupole couplings of various elements lay typically 10% from the measured ones, and within 25% four times in five, though small ones can be far off."}, "notes": ["The gradients are for atoms at rest. Vzz is the tensor's principal value of largest size. A coupling is the size of eQVzz/h, for the isotope's tabulated quadrupole moment Q (Stone, IAEA, INDC(NDS)-0833, 2021, and for Bi arXiv:2503.19488). The gradients are calculated with harder PAW data than usual, which can change the gradients at elements other than Bi by about a tenth.", "Spin–orbit coupling is left out, which can move the gradients at and beside Bi. In our tests it moved some heavy elements' by next to nothing, and Bi's in Bi₂Se₃ by over half.", "The remaining notes are on the crystal's structure and ground state.", "Without spin–orbit coupling, the gap in r²SCAN+rVV10 of a compound of Pb, Bi or Po can be far wider than the real one, as it is in PbTe and Bi₂Te₃.", "With spin–orbit coupling a gap in r²SCAN+rVV10 is usually too narrow, so it needn't be nearer the real one than the gap without."], "structure": {"cell": {"a": 7.451, "c": 12.749}, "sites": [["Na", "2b", 0, 0, 0], ["Sr", "2c", "1/3", "2/3", 0.25], ["Bi", "2d", "2/3", "1/3", 0.25], ["Br", "12i", 0.0171, 0.3501, 0.6216]], "relaxed_in": "r²SCAN+rVV10", "starting_structure": "a calculated one from the Alexandria database"}, "values": {"sites": {"Na": {"Vzz_1e21_V_per_m2": 0.096, "asymmetry": 0.0, "isotope": "23Na", "quadrupole_coupling_size_MHz": 0.242, "highest_NQR_line_MHz": 0.121}, "Sr": {"Vzz_1e21_V_per_m2": 1.68, "asymmetry": 0.0, "isotope": "87Sr", "quadrupole_coupling_size_MHz": 12.4, "highest_NQR_line_MHz": 2.07}, "Bi": {"Vzz_1e21_V_per_m2": 1.38, "asymmetry": 0.0, "Vzz_axis": "along c", "isotope": "209Bi", "quadrupole_coupling_size_MHz": 14.0, "highest_NQR_line_MHz": 2.34}, "Br": {"Vzz_1e21_V_per_m2": 21.2, "asymmetry": 0.58, "isotope": "79Br", "quadrupole_coupling_size_MHz": 158, "highest_NQR_line_MHz": 83.4}}}, "ground_state": {"method": "r²SCAN+rVV10", "program": "dft", "energy_above_hull_meV_per_atom": 31, "magnetic_order": "none"}, "notes_on_the_results": {"notes": ["By Löwdin's projections, Bi's p orbital along the axis of Vzz holds 0.65 electrons, and the two across it 0.66 each on average. These counts move charge from anions to cations, so they compare only between sites with like neighbours, and to about 0.03 electron. In our tests an imbalance of under 0.2 electron followed the gradient poorly."]}, "run_times": {"this_property": ["r²SCAN+rVV10 single point with electric field gradients (18 atoms, 75 k-points, 800 eV cutoff): 37 s on 16 vCPUs (Intel Xeon).", "r²SCAN+rVV10 single point (18 atoms, 75 k-points): 19 s on 16 vCPUs (Intel Xeon).", "Together these used 15 vCPU-minutes."]}}